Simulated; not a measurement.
{"formula": "Mg4NiO5", "space_group": "C2/m", "property": "effective masses", "method": {"name": "r²SCAN+U without spin–orbit coupling or phonons, as the bare bands' conductivity masses, averaged over each edge's carriers at 300 K", "program": "The DFT code and BoltzTraP2 26.3.1"}, "notes": ["A carrier's mass is the harmonic mean over directions.", "The distance to the next band is the least at one k-point, among the states within 0.1 eV of the edge.", "A density-of-states mass is that of one band with both spins which would hold as many carriers.", "The moments are held in their order, which a real crystal may have lost at 300 K. Another order, even of nearly the same energy, can halve or double a heavy mass.", "These masses can depend strongly on the U, and with the same U two codes differed by a quarter in one of our tests. Real carriers in such a crystal may hop as small polarons, which are left out.", "Coordinates of k are in the reciprocal axes of the conventional cell.", "The remaining notes are on the crystal's structure and ground state.", "In our tests on oxides of divalent Mn or Ni, the gap in r²SCAN with a U was mostly too narrow, by up to 1.8 eV.", "r²SCAN+U can choose the wrong magnetic order, or give one to a crystal that really has none."], "caution": "Some of these results are doubtful; see the notes after them.", "values": {"electron_mass_mₑ": 5.6, "electron_masses_by_direction_mₑ": {"along b": 2.9, "at 15° from the normal to the ab plane": 9.5, "at 15° from a": 13}, "electron_density_of_states_mass_mₑ": 8.0, "effective_density_of_conduction_states_at_300_K_per_cm3": 5.7e+20, "conduction_bottom_at": "near k = (0.99, 0.21, −0.5)", "distance_to_the_next_conduction_band_of_its_spin_eV": 0.02, "distance_to_the_conduction_bottom_of_the_other_spin_eV": 0.62, "hole_mass_mₑ": 2.2, "hole_masses_by_direction_mₑ": {"along b": 1.4, "at 10° from the normal to the ab plane": 2.5, "at 10° from a": 4.2}, "hole_density_of_states_mass_mₑ": 2.9, "effective_density_of_valence_states_at_300_K_per_cm3": 1.2e+20, "valence_top_at": "zone-boundary point k = (1, 0, −0.5)", "distance_to_the_next_valence_band_of_its_spin_eV": 0.0, "distance_to_the_valence_top_of_the_other_spin_eV": 0.5}, "structure": {"cell": {"a": 9.839, "b": 2.972, "c": 7.266, "beta": 119.47}, "sites": [["Mg", "4i", 0.202, 0, 0.8004], ["Mg", "4i", 0.4017, 0, 0.6031], ["Ni", "2a", 0, 0, 0], ["O", "2c", 0, 0, 0.5], ["O", "4i", 0.2006, 0, 0.3014], ["O", "4i", 0.3985, 0, 0.1004]], "relaxed_in": "r²SCAN+U (U = 2.4 eV on Ni)", "starting_structure": "a calculated one from the Alexandria database"}, "ground_state": {"method": "r²SCAN+U", "program": "dft", "energy_above_hull_meV_per_atom": 6, "magnetic_order": "ferromagnetic", "kind_of_order_is_decided_in_this_method": false}, "notes_on_the_results": {"notes": ["The remaining notes are on the crystal's structure and ground state.", "The magnetic order is undecided, since the lowest states are too close to rank with confidence.", "The gap depends on the order: in r²SCAN+U and on the same k-points, another state, with opposed spins and no net moment, has a gap that is 0.05 eV wider."], "on_the_method": {"known_error": "We have no test on magnets or on bands as narrow as its electrons', whose masses depend strongly on the functional and the U, and whose real carriers often hop as small polarons."}}, "run_times": {"this_property": ["r²SCAN+U single point with band energies, 6 runs (10 atoms, 432 k-points, spin-polarised): from 9 s (bands at 1 k-point) to 17 s (bands at 320 k-points) on 16 vCPUs (AMD EPYC), summing to 86 s.", "BoltzTraP2, band interpolation and Boltzmann transport (10 atoms, 4 bands, 711 irreducible k-points): 18 s on 4 vCPUs (Intel Xeon).", "Together these used 24 vCPU-minutes."]}}